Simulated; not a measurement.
{"material": "amorphous SiO₂/largely crystalline HfO₂ with an oxide layer of 50% B and 50% Ca", "family": "dipole layers between amorphous silica and largely crystalline hafnia", "design": {"dopant": "Ca", "codopant": "B", "share": 50}, "added_cations_1e14_per_cm2": {"B": 3.63, "Ca": 3.63}, "method": "Learned potentials made this structure. NEP89 quenched the two films, and PET-MAD relaxed them, and then, with every mass set to 25 u, melted the middle of the stack at 5000 K, held it at 3200 K for 4.5 ps, cooled it to 1400 K in 9 ps and then to 100 K, and relaxed it. r²SCAN at 500 eV (PAW, Γ point, dipole correction) then relaxed it for up to 12 steps, towards 0.12 eV/Å. Atoms tagged 0 stayed where the potentials put them, and those tagged 2 moved as one body. The undoped stacks' and crystalline oxides' values were calculated beforehand in the DFT code, with the same PAW files. A threshold shift is the vacuum step of a blank, which is the same stack with a layer of HfO₂, less this stack's.", "check_against_measurements": "This method missed its check: for six elements, differences between mean shifts were 0.32 V off, where 0.25 was allowed and predicting no change gives 0.44. That supports a large change's direction, and not its size. The other quantities are unchecked. No measured shift was compared for B. No measured shift was compared for Ca.", "limits": "There is no silicon channel, gate metal or fixed charge, and the layer was put at the interface by hand. The potentials have no explicit long-range electrostatics. PET-MAD's energies favour large dipoles more than r²SCAN's do, so it probably exaggerates differences between layers. The slab's free faces can set its gap. The melt's height is fixed by an assumed volume for each oxide, which the added thickness mostly repeats.", "note": "This is one small glass. Its step scatters from glass to glass by 0.6 to 1.2 V, depending on the layer, so only the mean of many is a prediction. A state's shares are as the DFT code divides it among the atoms, and another division would give other shares.", "zero_of_the_shifts": "The blank only adds HfO₂ to HfO₂, which should shift nothing, yet its vacuum step lies 0.26 ± 0.05 V from that of the stack with no layer, for an unknown cause. So the zero of these shifts is unsure by about that much, and those from the blank were mostly more negative than the measured ones.", "threshold_shift_of_all_cells_V": {"mean": -0.657, "standard_error": 0.076, "cells": 128, "mean_from_the_stack_with_no_layer": -0.392}, "r2SCAN": {"vacuum_step_hafnia_less_silica_eV": 0.321, "slab_gap_eV": 3.928, "highest_filled_state_shares": {"O": 0.96, "Si": 0.0, "Hf": 0.04, "Ca": 0.0, "B": 0.0}, "lowest_empty_state_shares": {"O": 0.7, "Si": 0.27, "Hf": 0.01, "Ca": 0.01, "B": 0.0}, "threshold_shift_V": -1.055, "largest_force_left_eV_per_angstrom": 0.064, "dopants": {"B": {"effective_coordination_number": 2.94, "oxygen_bond_angstrom": 1.374, "share_of_its_oxygens_on_Si": 0.17, "share_of_its_oxygens_on_Hf": 0.83}, "Ca": {"effective_coordination_number": 4.35, "oxygen_bond_angstrom": 2.335, "share_of_its_oxygens_on_Si": 0.18, "share_of_its_oxygens_on_Hf": 0.82}}, "Si_O_Si_bridges": 46, "oxygens_on_one_Si": 4, "O_O_bonds": 0}, "structure_from_the_learned_potentials": {"cell_angstrom": [10.5, 10.5, 29.0], "elements": "O O Si O O O O O O O Si O O O Si Si O O Si Si O O Si Si O O Si O Si Si O Si Si Si Si Si O Si Si O Si O Si O O O O O Si O O O O O O Si O O O O O O O Si O O Si O O O O O O Hf Hf Hf O O O Hf O O O O O Hf O O O Hf Hf Hf O O O Hf O O O O O Hf O O O O O O O Hf O O O O Hf O Hf O O Hf Hf O O O Hf O O O O O Hf O Hf Hf Hf Hf O Hf O O O Hf O Hf Ca B O O O O B O O B O Ca Ca B O O Ca O", "tags": "101000101101001011110110100000111000111111111010111100001000001000010111221122212111221111121222212112122121221211111212211122222221111211122221111111111111111111", "positions_angstrom": [[8.405, 8.768, 10.176], [10.096, 2.97, 6.246], [1.072, 9.705, 11.381], [10.276, 7.886, 8.369], [8.275, 9.634, 7.726], [0.673, 5.413, 7.487], [8.113, 4.242, 10.659], [6.567, 9.819, 5.581], [1.115, 6.286, 9.922], [0.782, 0.653, 12.056], [7.968, 6.648, 6.595], [5.876, 6.572, 13.758], [10.433, 0.871, 7.79], [6.603, 4.826, 8.587], [6.304, 7.152, 12.336], [10.237, 1.318, 6.236], [2.609, 4.585, 14.472], [6.438, 1.047, 14.217], [7.932, 1.244, 11.665], [2.216, 5.505, 10.81], [8.426, 7.992, 5.739], [3.772, 2.198, 11.367], [5.238, 2.689, 11.897], [3.906, 7.888, 8.145], [3.385, 6.559, 11.2], [9.047, 0.356, 5.611], [1.273, 0.52, 8.621], [5.052, 3.951, 6.765], [8.095, 9.594, 6.113], [8.754, 8.41, 8.677], [5.546, 3.975, 10.974], [3.767, 8.137, 11.155], [3.177, 2.672, 9.904], [2.573, 0.771, 6.081], [4.541, 2.48, 7.216], [5.128, 10.182, 6.246], [2.526, 9.056, 11.713], [0.076, 2.068, 12.359], [8.75, 8.782, 11.734], [7.827, 7.768, 12.556], [6.674, 4.873, 10.232], [5.146, 8.319, 12.019], [1.232, 4.414, 13.606], [2.767, 4.234, 9.977], [1.541, 5.017, 12.166], [2.347, 10.496, 7.517], [6.377, 1.574, 11.597], [4.578, 6.407, 7.996], [9.201, 3.181, 10.107], [10.499, 3.07, 11.08], [6.469, 6.311, 10.945], [8.551, 1.658, 10.218], [7.896, 7.128, 8.164], [5.435, 1.147, 6.928], [3.135, 2.264, 6.42], [9.962, 4.317, 7.208], [8.142, 10.222, 12.267], [4.354, 2.448, 8.822], [2.32, 7.533, 7.906], [6.473, 6.124, 6.238], [8.878, 5.3, 6.485], [1.109, 0.936, 5.4], [4.072, 8.536, 9.618], [0.96, 6.769, 8.381], [9.624, 3.639, 8.655], [4.681, 8.892, 7.131], [5.628, 5.337, 7.388], [1.904, 1.79, 9.425], [3.78, 10.468, 5.322], [10.358, 8.727, 11.904], [8.969, 1.92, 12.777], [0.95, 9.922, 9.772], [5.738, 5.742, 21.668], [6.993, 2.24, 23.249], [8.281, 5.366, 18.83], [5.785, 2.218, 19.529], [8.461, 5.744, 21.854], [5.739, 2.241, 21.667], [5.701, 0.491, 23.624], [0.409, 8.739, 16.012], [5.699, 7.497, 23.623], [1.478, 7.037, 16.667], [1.592, 3.923, 19.804], [10.189, 5.794, 18.216], [0.446, 3.993, 23.615], [9.577, 7.493, 22.142], [4.086, 9.558, 16.704], [9.782, 7.481, 20.036], [9.952, 9.243, 17.728], [8.253, 0.141, 14.655], [7.866, 2.702, 17.121], [6.995, 9.239, 23.249], [8.741, 1.74, 15.61], [3.213, 2.243, 21.863], [5.741, 9.238, 21.666], [9.576, 3.992, 22.141], [0.447, 0.492, 23.616], [2.053, 9.504, 18.253], [8.463, 9.242, 21.855], [4.467, 3.777, 19.978], [4.553, 2.238, 17.907], [4.325, 7.495, 22.153], [7.113, 1.2, 18.31], [8.142, 7.491, 23.672], [2.888, 3.993, 23.675], [4.798, 7.721, 19.084], [5.7, 3.995, 23.624], [2.779, 5.716, 18.572], [8.14, 3.993, 23.668], [1.738, 9.241, 23.249], [9.529, 4.101, 20.052], [0.446, 7.492, 23.616], [10.215, 10.22, 14.846], [5.09, 6.884, 16.923], [3.048, 7.617, 17.968], [3.676, 4.284, 16.528], [0.228, 2.394, 19.517], [0.489, 5.737, 21.659], [7.01, 6.948, 18.458], [1.739, 5.74, 23.248], [6.994, 5.743, 23.249], [1.971, 1.862, 18.514], [1.903, 7.654, 19.743], [4.486, 0.594, 19.906], [9.576, 0.493, 22.143], [3.211, 9.245, 21.863], [2.887, 0.493, 23.678], [3.211, 5.744, 21.862], [0.486, 2.24, 21.661], [8.142, 0.491, 23.67], [4.327, 0.493, 22.154], [10.073, 0.47, 19.994], [10.302, 5.675, 16.187], [0.417, 9.116, 19.519], [3.446, 0.547, 18.143], [4.327, 3.995, 22.152], [5.322, 3.048, 13.491], [3.154, 3.728, 18.493], [2.342, 9.081, 15.142], [0.488, 9.238, 21.661], [8.459, 2.242, 21.855], [1.74, 2.242, 23.247], [2.885, 7.493, 23.676], [0.992, 5.853, 19.695], [0.53, 1.805, 15.964], [2.987, 9.997, 15.865], [7.36, 9.426, 15.861], [7.049, 3.784, 18.814], [10.452, 5.039, 14.282], [2.612, 0.781, 16.116], [2.531, 4.315, 15.834], [8.435, 4.779, 16.844], [1.332, 4.043, 16.443], [6.069, 2.308, 14.481], [6.384, 3.016, 15.603], [5.378, 5.012, 15.281], [5.472, 8.448, 15.222], [5.656, 7.14, 18.189], [9.64, 7.379, 15.505], [0.927, 2.771, 13.538], [7.734, 9.459, 18.088], [9.758, 2.473, 17.82]]}, "structure_after_r2SCAN": {"cell_angstrom": [10.5, 10.5, 29.0], "elements": "O O Si O O O O O O O Si O O O Si Si O O Si Si O O Si Si O O Si O Si Si O Si Si Si Si Si O Si Si O Si O Si O O O O O Si O O O O O O Si O O O O O O O Si O O Si O O O O O O Hf Hf Hf O O O Hf O O O O O Hf O O O Hf Hf Hf O O O Hf O O O O O Hf O O O O O O O Hf O O O O Hf O Hf O O Hf Hf O O O Hf O O O O O Hf O Hf Hf Hf Hf O Hf O O O Hf O Hf Ca B O O O O B O O B O Ca Ca B O O Ca O", "tags": "101000101101001011110110100000111000111111111010111100001000001000010111221122212111221111121222212112122121221211111212211122222221111211122221111111111111111111", "positions_angstrom": [[8.405, 8.78, 10.17], [10.096, 2.97, 6.246], [1.064, 9.732, 11.392], [10.276, 7.886, 8.369], [8.275, 9.634, 7.726], [0.673, 5.413, 7.487], [8.123, 4.265, 10.657], [6.567, 9.819, 5.581], [1.102, 6.288, 9.917], [0.793, 0.685, 12.058], [7.968, 6.648, 6.595], [5.836, 6.616, 13.756], [10.433, 0.871, 7.79], [6.603, 4.826, 8.587], [6.287, 7.172, 12.337], [10.237, 1.318, 6.236], [2.534, 4.684, 14.479], [6.44, 1.114, 14.177], [7.923, 1.263, 11.674], [2.199, 5.511, 10.816], [8.426, 7.992, 5.739], [3.759, 2.204, 11.351], [5.223, 2.702, 11.882], [3.906, 7.888, 8.145], [3.371, 6.57, 11.184], [9.047, 0.356, 5.611], [1.273, 0.52, 8.621], [5.052, 3.951, 6.765], [8.095, 9.594, 6.113], [8.754, 8.41, 8.677], [5.54, 3.975, 10.942], [3.753, 8.148, 11.149], [3.168, 2.682, 9.898], [2.573, 0.771, 6.081], [4.541, 2.48, 7.216], [5.128, 10.182, 6.246], [2.516, 9.071, 11.703], [0.07, 2.09, 12.376], [8.735, 8.805, 11.734], [7.812, 7.784, 12.544], [6.676, 4.881, 10.236], [5.139, 8.338, 11.987], [1.165, 4.474, 13.613], [2.758, 4.245, 9.974], [1.508, 5.039, 12.161], [2.347, 10.496, 7.517], [6.37, 1.595, 11.577], [4.578, 6.407, 7.996], [9.202, 3.188, 10.114], [10.503, 3.074, 11.077], [6.464, 6.317, 10.947], [8.549, 1.672, 10.223], [7.896, 7.128, 8.164], [5.435, 1.147, 6.928], [3.135, 2.264, 6.42], [9.962, 4.317, 7.208], [8.122, 10.24, 12.251], [4.354, 2.448, 8.822], [2.32, 7.533, 7.906], [6.473, 6.124, 6.238], [8.878, 5.3, 6.485], [1.109, 0.936, 5.4], [4.06, 8.547, 9.608], [0.96, 6.769, 8.381], [9.624, 3.639, 8.655], [4.681, 8.892, 7.131], [5.628, 5.337, 7.388], [1.899, 1.809, 9.394], [3.78, 10.468, 5.322], [10.344, 8.758, 11.9], [8.96, 1.943, 12.776], [0.951, 9.934, 9.775], [5.63, 5.907, 21.68], [6.885, 2.405, 23.262], [8.201, 5.487, 18.799], [5.687, 2.37, 19.553], [8.353, 5.909, 21.867], [5.63, 2.405, 21.68], [5.593, 0.656, 23.637], [0.373, 8.84, 16.019], [5.591, 7.662, 23.636], [1.422, 7.137, 16.638], [1.5, 4.058, 19.816], [10.102, 5.952, 18.19], [0.338, 4.157, 23.628], [9.469, 7.657, 22.155], [4.054, 9.716, 16.706], [9.67, 7.651, 20.027], [9.898, 9.382, 17.711], [8.209, 0.186, 14.701], [7.78, 2.784, 17.152], [6.887, 9.404, 23.262], [8.673, 1.76, 15.68], [3.105, 2.408, 21.876], [5.633, 9.402, 21.678], [9.467, 4.157, 22.154], [0.339, 0.656, 23.629], [1.984, 9.631, 18.259], [8.355, 9.406, 21.868], [4.371, 3.927, 19.985], [4.47, 2.378, 17.919], [4.217, 7.66, 22.166], [7.024, 1.313, 18.351], [8.034, 7.655, 23.685], [2.779, 4.157, 23.688], [4.738, 7.881, 19.017], [5.591, 4.159, 23.637], [2.676, 5.845, 18.588], [8.032, 4.157, 23.68], [1.63, 9.406, 23.262], [9.447, 4.277, 20.047], [0.337, 7.657, 23.629], [10.176, 10.299, 14.818], [5.035, 6.972, 16.884], [2.948, 7.732, 17.991], [3.601, 4.411, 16.538], [0.142, 2.534, 19.54], [0.381, 5.901, 21.672], [6.936, 7.07, 18.427], [1.631, 5.905, 23.26], [6.886, 5.907, 23.261], [1.869, 1.988, 18.509], [1.8, 7.778, 19.747], [4.377, 0.753, 19.922], [9.468, 0.658, 22.156], [3.102, 9.41, 21.876], [2.778, 0.658, 23.691], [3.103, 5.909, 21.874], [0.378, 2.405, 21.674], [8.034, 0.656, 23.683], [4.219, 0.658, 22.167], [9.979, 0.616, 19.991], [10.211, 5.776, 16.166], [0.332, 9.26, 19.536], [3.374, 0.685, 18.151], [4.219, 4.16, 22.165], [5.289, 3.087, 13.462], [3.058, 3.864, 18.512], [2.324, 9.183, 15.15], [0.38, 9.402, 21.674], [8.351, 2.406, 21.868], [1.632, 2.407, 23.26], [2.777, 7.657, 23.689], [0.875, 5.981, 19.71], [0.462, 1.897, 16.056], [2.947, 10.124, 15.871], [7.282, 9.503, 15.904], [6.958, 3.91, 18.801], [10.373, 5.11, 14.255], [2.542, 0.9, 16.111], [2.456, 4.432, 15.846], [8.353, 4.877, 16.817], [1.252, 4.166, 16.447], [6.043, 2.367, 14.458], [6.329, 3.071, 15.585], [5.353, 5.09, 15.337], [5.388, 8.535, 15.245], [5.589, 7.264, 18.143], [9.592, 7.493, 15.482], [0.892, 2.826, 13.549], [7.669, 9.561, 18.146], [9.664, 2.624, 17.845]]}, "run_times": ["melt and quench of 2 cells with the learned potential PET-MAD, 64 runs (162 atoms): 2,116 to 6,489 s each on 4 vCPUs (AMD EPYC, Intel Xeon).", "r²SCAN relaxation, 128 runs (162 atoms): 113 to 1,052 s each on 16 vCPUs (AMD EPYC, Intel Xeon).", "HSE06 single point, 4 runs (162 atoms): 430 to 796 s each on 16 vCPUs (AMD EPYC, Intel Xeon)."]}